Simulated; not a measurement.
{"formula": "YNi3Al2", "space_group": "P6/mmm", "property": "optical response and colour of a metal", "method": {"name": "r²SCAN", "program": "dft", "known_error": "In our tests on 21 metals, its reflectance near 633 nm missed the measured one by 4 percentage points in the median, but by 19 to 28 in copper, TiN and AuAl₂, and in an earlier test by 38 in VN."}, "notes": ["The spectrum is that of independent particles, without local fields or spin–orbit coupling. The free electrons' damping isn't calculated, but taken as 0.1 eV. The transitions between bands are smeared by 0.1 eV, and their lifetimes, which would smooth peaks and dips, are left out.", "A reflectance is a flat surface's at normal incidence, and the colour is that of its mirror reflection in daylight. They and ε are means over polarisations. The film is free-standing and has that mean ε, and the sunlight is AM1.5G. The sphere is far smaller than the wavelength, and a value for a range is a mean over photon energy.", "The lowest plasmon is taken as the first energy at which ε₁ rises through zero with an ε₂ under 2, or under 5 if that zero is sharp. The strongest peak of energy loss can lie far higher. Over 8 eV ε₁ often grazes zero, so the plasmon can be many eV wide, and another zero could have counted. Its energy hasn't been tested against measurement."], "caution": "Some of these results are doubtful; see the notes after them.", "structure": {"cell": {"a": 8.884, "c": 3.881}, "sites": [["Y", "1a", 0, 0, 0], ["Y", "2d", "1/3", "2/3", 0.5], ["Ni", "3f", 0.5, 0, 0], ["Ni", "6l", 0.1795, 0.359, 0], ["Al", "6k", 0.3168, 0, 0.5]], "relaxed_in": "r²SCAN", "starting_structure": "a guess, made by putting other elements into another crystal's structure, and relaxing or resizing it with learned potentials"}, "values": {"unscreened_plasma_energy_of_free_electrons_eV": 4.23, "least_unscreened_plasma_energy_over_polarisations_eV": 1.91, "polarisation_of_plasmon_and_onset": "along c", "lowest_plasmon_eV": 15.63, "interband_onset_eV": null, "reflectance_percent": {"450 nm": 46, "550 nm": 61, "633 nm": 67, "650 nm": 67}, "permittivity_at_633_nm": {"ε1": -11, "ε2": 19}, "interband_ε2": {"0.5 eV": 82, "0.75 eV": 56, "1 eV": 27, "1.25 eV": 25, "1.5 eV": 24, "2 eV": 17, "3 eV": 9.4, "5 eV": 6.4}, "plasmonic_quality_−ε1/ε2_at_633_nm": 0.56, "colour_CIELAB": {"L*": 82, "a*": 1, "b*": 15, "C*": 15}, "sunlight_absorbed_by_an_opaque_piece_percent": 37, "daylight_through_a_10_nm_film_percent": 32, "width_of_hyperbolic_range_eV": 0.0, "absorption_of_a_small_sphere_in_water_um2_per_um3": {"400 to 700 nm": 21, "700 to 1350 nm": 4.5}, "mean_interband_ε2_from_800_to_2500_nm": 39}, "ground_state": {"method": "r²SCAN", "program": "dft", "energy_above_hull_meV_per_atom": 0, "magnetic_order": "none"}, "notes_on_the_results": {"notes": ["The free electrons' plasma energy is 4.23 eV (1.9 across c and 6.8 along c). The plasmon is given for light polarised along c, where the crystal conducts best. With the transitions between bands, the lowest plasmon lies at 15.63 eV, where that polarisation's ε₁ rises through zero and ε₂, with the free electrons' part, is 0.72.", "Up to 8 eV, the mean ε₂ of the transitions between bands has a local peak of 12 at 3.6 eV. For light polarised along c, the ε₂ of the transitions between bands is already over 1 at 0.3 eV, the lowest energy that is looked at, so no onset is given. A clear window, in which it stays under 1 just above the plasmon, is looked for only where the plasmon lies under 5 eV.", "At 633 nm, by axis, ε is −6.5 + 22i across c and −19 + 13i along c. Depending on the polarisation, it reflects 61% across c and 79% along c, a contrast of 17 points by the unrounded values.", "The absorption of a small sphere of it in water has no strong, clear peak between 0.5 and 5 eV, but rises to 76 μm² per μm³ by 5 eV. The sphere's plasmon needs ε₁ near −3.5 and a small ε₂.", "From 2.61 eV to 3.64 eV, ε₁ is negative for one polarisation and positive for another, and that is the widest of several such stretches. But to count as hyperbolic it has to be larger in size than ε₂ in both, and no such range is 0.05 eV wide. Within that stretch it comes nearest at 3.48 eV, where ε is 2.6 + 12i across c and −2.1 + 10i along c.", "Its free electrons move almost only along one direction. Such a metal often opens a gap by a Peierls distortion, which needs a larger cell or less symmetry than the relaxation allows."]}, "run_times": {"this_property": ["r²SCAN single point with independent-particle optics (18 atoms, 275 k-points, 251 bands, k·p interpolation between the k-points): 5.8 min on 4 vCPUs (Intel Xeon)."]}}